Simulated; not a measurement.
{"formula": "Cu5AuZn7", "space_group": "Imm2", "property": "plasma frequency and Fermi velocity", "method": {"name": "r²SCAN", "program": "The DFT code and BoltzTraP2 26.3.1", "known_error": "In our tests on 28 metals, its plasma frequencies missed the measured ones by 13% in the median and were mostly too high, most of all in the magnets Fe and FeSn, at 1.7 and 2.6 times the measured."}, "notes": ["BoltzTraP2 interpolated the bands from 1408 irreducible k-points. The sums over the Fermi surface are at 300 K, without spin–orbit coupling. The plasma frequency is Drude's, unscreened. All electrons are taken to have one mean free path λ, which isn't calculated. Correlations that make electrons heavier are left out."], "structure": {"cell": {"a": 4.945, "b": 8.46, "c": 8.428}, "sites": [["Cu", "2a", 0, 0, 0], ["Cu", "8e", 0.2475, 0.2539, 0.008], ["Au", "2b", 0, 0.5, 0.231], ["Zn", "2a", 0, 0, 0.5208], ["Zn", "2b", 0, 0.5, 0.5639], ["Zn", "2b", 0, 0.5, 0.8927], ["Zn", "4d", 0, 0.1658, 0.2552], ["Zn", "4d", 0, 0.1844, 0.761]], "relaxed_in": "r²SCAN", "starting_structure": "a calculated one from the Alexandria database"}, "values": {"plasma_frequency_eV": 6.1, "rms_fermi_velocity_1e5_m_per_s": 9.01, "resistivity_times_mean_free_path_1e-16_ohm_m2": 12.4, "lowest_plasma_frequency_eV": 5.73, "highest_plasma_frequency_eV": 6.28, "resistivity_times_mean_free_path_along_best_axis_1e-16_ohm_m2": 11.7, "resistivity_times_mean_free_path_along_worst_axis_1e-16_ohm_m2": 13.8}, "ground_state": {"method": "r²SCAN", "program": "dft", "energy_above_hull_meV_per_atom": 65, "magnetic_order": "none"}, "notes_on_the_results": {"notes": ["The plasma frequency is 6.28 eV along c, 6.28 along b and 5.73 along a, with a root mean square of 6.10. On their own k-mesh, these sums have 0.24 states per eV and atom at the Fermi level.", "The resistivity times λ is 11.7 × 10⁻¹⁶ Ω m² along c, 11.8 along b and 13.8 along a, with a harmonic mean of 12.4."]}, "run_times": {"this_property": ["r²SCAN single point with band energies, 8 runs (13 atoms, 256 k-points): from 10 s (bands at 89 k-points) to 93 s (bands at 530 k-points) on 16 vCPUs, summing to 6.3 min.", "BoltzTraP2, band interpolation and Boltzmann transport, 4 runs (13 atoms, 6 bands): from 13 s (530 irreducible k-points) to 29 s (1,408 irreducible k-points) on 4 vCPUs (AMD EPYC), summing to 79 s.", "Together these used 1.8 vCPU-hours."]}}